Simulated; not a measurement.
{"material": "HfB12", "space_group": "Fm-3m (225)", "method": "Plane-wave PAW DFT in our DFT code, on a perfect, fully ordered crystal, which may really be disordered, or stable only at another pressure or temperature. The main method, r²SCAN, relaxed it at 0 K within its space group, and searched its primitive cell for a lower electronic or magnetic state. Its Fermi surface is in r²SCAN, PBEsol, LAK (the meta-GGA of Lebeda, Aschebrock and Kümmel), HSE06 and r²SCAN with spin–orbit coupling, all from that structure and any moments, with no further search. Spin–orbit coupling is left out unless it's named. The interpolated bands were cut into sheets at a row of energies, for a thermal mean at 295 K, and Chambers's formula was summed over the electrons' semiclassical orbits on them, without magnetic breakdown. Except in any section on phonons, the scattering isn't calculated. Every state is assumed to have either the same mean free path λ or the same relaxation time, whose size then cancels from the weak-field Hall coefficient.", "definitions": "The Hall tensor R is that of E = (R B) × J, and is negative for electrons. Its mean is a third of its trace. The Hall density is 1/|eR|, from that mean, and counts the carriers only for a single round pocket. ρλ is the resistivity times an equal path, and its mean is that of the mean conductivity. The Hall mobility is the size of the mean R over the mean resistivity, so in an anisotropic metal it mixes directions. It's left out where the anisotropy is extreme, or puts it above the mobility for every choice of axes. The ballistic conductance is per area of the named plane. x lies along a, y in the plane of a and b, and z at right angles to both.", "tests": "Our tests, as shares of a Hall tensor's largest component (or of 0.5e-10 m³/C, if that is more), for assumed scattering: in the main method, finer meshes and sheets moved about 4,000 metals' tensors at 0 K by a median 0.3%, about one in 100 by over 10%, and the worst by 56%. Our own sum over the triangles stands in for the orbits where the usual sheets failed, where ρλ differs over tenfold between directions, or where the tensors at 0 and 295 K lie very far apart. In PBEsol, VASP with BoltzTraP2 repeated 131 cells of up to 8 atoms within a median 2.5% for equal paths and 5% for equal times, though a tenth were over about 20% off, and the worst 73%. The finer settings moved the mean transverse magnetoresistance at 100 T nm by a median 0.3% of itself and up to 20%, where it's over 0.001%. HSE06's k-mesh is twice as coarse as the others', and neither it nor the phonons' meshes were tested.", "lab_check": "Our Hall coefficients missed their lab check, which was fixed beforehand for equal paths. In 15 nonmagnetic compounds at room temperature, two of them silicides and none an aluminide, the main method's differed from the measured ones by a median 59%, with one sign wrong, and 5 of 14 elements' signs were wrong too. For equal times the compounds' differed by 57%, with no sign wrong. With the phonons' own scattering they differed by 39%, with no sign wrong, in the 14 that gave a value. Most of the measurements are of films or were read off figures, and three doubtful ones were left out. Other studies of three of our worst misses, which we looked for only afterwards, differ from those used by up to tenfold and lie nearer to ours, so these figures may overstate our errors up to twofold.", "series": ["Crystals in Fm-3m with 12 B and 1 X in the primitive cell: Hall coefficients"], "doubts": ["Some of these results are doubtful; see the notes after them."], "with_the_phonons'_scattering": "Its phonons weren't calculated, so its stability is unchecked too.", "Hall_coefficient_at_295_K_for_assumed_scattering_1e-10_m3_C": {"r²SCAN": {"equal_mean_free_paths": -2.28, "equal_relaxation_times": -2.42}, "PBEsol": {"equal_mean_free_paths": -2.28, "equal_relaxation_times": -2.43}, "LAK": {"equal_mean_free_paths": -2.28, "equal_relaxation_times": -2.42}, "HSE06": {"equal_mean_free_paths": -2.28, "equal_relaxation_times": -2.42}, "r²SCAN with spin–orbit coupling": {"equal_mean_free_paths": -2.28, "equal_relaxation_times": -2.43}}, "its_mean_for_equal_paths": {"sign": "All 5 methods with a value have it negative, though they share that assumption.", "range_across_methods_1e-10_m3_C": 0.0, "as_percent_of_their_mean_size": 0.0}, "from_that_mean": {"r²SCAN": {"sign": "as of electrons", "Hall_density_1e22_per_cm3": 2.74, "Hall_density_per_atom": 0.211, "Hall_mobility_for_each_nm_of_path_cm2_V_s": 1.75}, "PBEsol": {"sign": "as of electrons", "Hall_density_1e22_per_cm3": 2.73, "Hall_density_per_atom": 0.211, "Hall_mobility_for_each_nm_of_path_cm2_V_s": 1.76}, "LAK": {"sign": "as of electrons", "Hall_density_1e22_per_cm3": 2.74, "Hall_density_per_atom": 0.211, "Hall_mobility_for_each_nm_of_path_cm2_V_s": 1.74}, "HSE06": {"sign": "as of electrons", "Hall_density_1e22_per_cm3": 2.74, "Hall_density_per_atom": 0.211, "Hall_mobility_for_each_nm_of_path_cm2_V_s": 1.75}, "r²SCAN with spin–orbit coupling": {"sign": "as of electrons", "Hall_density_1e22_per_cm3": 2.74, "Hall_density_per_atom": 0.211, "Hall_mobility_for_each_nm_of_path_cm2_V_s": 1.75}}, "by_band_in_r²SCAN_for_equal_paths": {"about": "The bands near the Fermi level, upwards in energy, but for those with next to no part. Two that a screw axis sticks together on a face of the zone count as one.", "bands": [{"percent_of_the_conductivity": 41.5, "part_of_the_mean_Hall_coefficient_1e-10_m3_C": 0.534}, {"percent_of_the_conductivity": 58.5, "part_of_the_mean_Hall_coefficient_1e-10_m3_C": -2.81}]}, "magnetoresistance": {"about": "The rise of the resistivity in a field, in % and to no finer than 0.001, for equal paths. It depends only on the field times the path. A mean is over fields and currents along x, y and z. These values have no lab check.", "transverse_mean": {"r²SCAN": {"100 T nm": 0.27, "1000 T nm": 12.0}, "PBEsol": {"100 T nm": 0.28, "1000 T nm": 12.0}, "LAK": {"100 T nm": 0.27, "1000 T nm": 12.0}, "HSE06": {"100 T nm": 0.26, "1000 T nm": 12.0}, "r²SCAN with spin–orbit coupling": {"100 T nm": 0.25, "1000 T nm": 12.0}}, "longitudinal_mean": {"r²SCAN": {"100 T nm": 0.13, "1000 T nm": 5.3}, "PBEsol": {"100 T nm": 0.13, "1000 T nm": 5.2}, "LAK": {"100 T nm": 0.13, "1000 T nm": 5.4}, "HSE06": {"100 T nm": 0.13, "1000 T nm": 5.4}, "r²SCAN with spin–orbit coupling": {"100 T nm": 0.12, "1000 T nm": 5.2}}}, "Fermi_surface": {"r²SCAN": {"rho_lambda_1e-16_ohm_m2": 13.0, "mean_speed_1e5_m_s": 12.1, "ballistic_conductance_1e15_S_m2": {"(001)": 0.508, "(110)": 0.583, "(111)": 0.604}}, "PBEsol": {"rho_lambda_1e-16_ohm_m2": 13.0, "mean_speed_1e5_m_s": 11.5, "ballistic_conductance_1e15_S_m2": {"(001)": 0.508, "(110)": 0.584, "(111)": 0.607}}, "LAK": {"rho_lambda_1e-16_ohm_m2": 13.0, "mean_speed_1e5_m_s": 12.3, "ballistic_conductance_1e15_S_m2": {"(001)": 0.508, "(110)": 0.582, "(111)": 0.602}}, "HSE06": {"rho_lambda_1e-16_ohm_m2": 13.0, "mean_speed_1e5_m_s": 13.3, "ballistic_conductance_1e15_S_m2": {"(001)": 0.509, "(110)": 0.582, "(111)": 0.602}}, "r²SCAN with spin–orbit coupling": {"rho_lambda_1e-16_ohm_m2": 13.0, "mean_speed_1e5_m_s": 12.1, "ballistic_conductance_1e15_S_m2": {"(001)": 0.507, "(110)": 0.581, "(111)": 0.604}}}, "at_0_K": {"Hall_coefficient_1e-10_m3_C": {"r²SCAN": {"equal_mean_free_paths": -2.28, "equal_relaxation_times": -2.42}}, "largest_change_of_a_component_with_finer_meshes_and_sheets_in_r²SCAN": {"equal_mean_free_paths": {"1e-10_m3_C": 0.002, "percent_of_the_largest_component": 0.1}, "equal_relaxation_times": {"1e-10_m3_C": 0.001, "percent_of_the_largest_component": 0.1}}}, "copper_calculated_likewise": {"Hall_coefficient_at_295_K_1e-10_m3_C": {"with_the_phonons'_scattering": {"r²SCAN": -0.399, "PBEsol": -0.389, "RPBE": -0.477}, "equal_mean_free_paths": {"r²SCAN": -0.357, "PBEsol": -0.358, "LAK": -0.35, "HSE06": -0.375}, "equal_relaxation_times": {"r²SCAN": -0.452, "PBEsol": -0.453, "LAK": -0.444, "HSE06": -0.472}}, "transverse_magnetoresistance_at_100_T_nm_percent": {"r²SCAN": 0.027, "PBEsol": 0.027, "LAK": 0.027, "HSE06": 0.028}}, "structure_in_r²SCAN": {"conventional_cell": {"lengths_A": [7.3724, 7.3724, 7.3724], "angles_deg": [90.0, 90.0, 90.0]}, "primitive_vectors_A": [[0.0, 3.6862, 3.6862], [3.6862, 0.0, 3.6862], [3.6862, 3.6862, 0.0]], "fractional_sites": [["Hf", 0.0, 0.0, 0.0], ["B", 0.8395, 0.5, 0.5], ["B", 0.5, 0.8395, 0.1605], ["B", 0.5, 0.1605, 0.8395], ["B", 0.1605, 0.5, 0.5], ["B", 0.5, 0.8395, 0.5], ["B", 0.1605, 0.5, 0.8395], ["B", 0.8395, 0.5, 0.1605], ["B", 0.5, 0.1605, 0.5], ["B", 0.5, 0.5, 0.8395], ["B", 0.8395, 0.1605, 0.5], ["B", 0.1605, 0.8395, 0.5], ["B", 0.5, 0.5, 0.1605]]}, "notes_on_the_results": {"doubts": ["In HSE06 the program warned of a possible lower state, with a gap or unpaired spins, though true metals can get that warning too. None was searched for."]}, "run_times": ["r²SCAN relaxation of the crystal, with a search for lower electronic states, in our DFT code (13 atoms): 40 s on 32 vCPUs (AMD EPYC 9755).", "r²SCAN Fermi sheets at 295 K, with their orbits in a magnetic field, in our DFT code (13 atoms): 164 s on 16 vCPUs (Intel Xeon).", "r²SCAN Fermi sheets at 0 K, with their orbits in a magnetic field, in our DFT code, 2 runs (13 atoms): 14 to 21 s each on 16 vCPUs (AMD EPYC, Intel Xeon).", "PBEsol Fermi sheets at 295 K, with their orbits in a magnetic field, in our DFT code (13 atoms): 45 s on 16 vCPUs (AMD EPYC).", "LAK Fermi sheets at 295 K, with their orbits in a magnetic field, in our DFT code (13 atoms): 58 s on 16 vCPUs (Intel Xeon).", "HSE06 Fermi sheets at 295 K, with their orbits in a magnetic field, in our DFT code (13 atoms): 65 s on 16 vCPUs (Intel Xeon).", "r²SCAN with spin–orbit coupling Fermi sheets at 295 K, with their orbits in a magnetic field, in our DFT code (13 atoms): 56 s on 16 vCPUs (Intel Xeon)."]}